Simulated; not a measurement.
{"formula": "Na2YMoO4(PO4)", "space_group": "Ibca", "property": "elastic stiffness", "method": {"name": "r²SCAN, from the stresses under small strains with the atoms relaxed, at 0 K", "program": "dft", "known_error": "In our tests of r²SCAN on semiconductors and insulators without moments, the bulk modulus was typically 6% from the measured one (167 crystals), and the shear modulus 4%, mostly too high (57)."}, "notes": ["The remaining notes are on the crystal's structure and ground state.", "In a wide-gap oxide of Ti, V, Nb, Ta, Mo or W, the gap in r²SCAN is typically 0 to 15% below the measured edge of absorption, by our tests."], "caution": "Some of these results are doubtful; see the notes after them.", "structure": {"cell": {"a": 6.89, "b": 12.099, "c": 17.914}, "sites": [["Na", "16f", 0.0089, 0.0515, 0.154], ["Y", "8d", 0.25, 0.3212, 0], ["Mo", "8e", 0, 0.25, 0.3212], ["P", "8d", 0.25, 0.0684, 0], ["O", "16f", 0.0377, 0.1302, 0.7679], ["O", "16f", 0.075, 0.1474, 0.0075], ["O", "16f", 0.2088, 0.2276, 0.378], ["O", "16f", 0.2384, 0.0072, 0.5686]], "relaxed_in": "r²SCAN", "starting_structure": "a calculated one from the Materials Project"}, "values": {"bulk_modulus_GPa": null, "shear_modulus_GPa": null, "young_modulus_GPa": null, "poisson_ratio": null, "elastically_stable": null, "elastic_constants_GPa": null, "density_g_per_cm3": 3.47}, "ground_state": {"method": "r²SCAN", "program": "dft", "energy_above_hull_meV_per_atom": 22, "magnetic_order": "none"}, "notes_on_the_results": {"notes": ["A strain of about 1% moves atoms by up to 0.34 Å, too far for the stresses to be taken as linear in it, so there are no reliable elastic constants. The crystal is very soft along that motion, or unstable. Atoms of the site Na move furthest, one of them roughly along b, under the strain ε₂ = +1%, ε₅ = −1.5% (x along a and y in the plane of a and b).", "A linear fit to the stresses all the same gives, in GPa, C₁₁ = 127, C₁₂ = 42.1, C₁₃ = 36.2, C₂₂ = 133, C₂₃ = 37.8, C₃₃ = 98.0, C₄₄ = 24.4, C₅₅ = 1.2, C₆₆ = 24.4 (atoms relaxed under strains of about 1%, x along a and y in the plane of a and b). Hill's mean of those gives a bulk modulus of 64.9 GPa and a shear modulus of 15.7 GPa. These numbers may be far off, and don't count as results."]}, "run_times": {"this_property": ["r²SCAN relaxation in a fixed cell for the elastic constants, 6 runs (52 atoms, 45 k-points): from 36 s (8 steps) to 3.0 min (10 steps) on 16 vCPUs, summing to 8.7 min."]}}